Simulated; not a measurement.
{"formula": "MnW3(PO4)6", "space_group": "R3", "property": "electronic permittivity and Born charges", "method": {"name": "HSE06 perturbation theory, with the ions held, on the structure from r²SCAN+U (U = 1.7 eV on Mn and 3 eV on W), in its magnetic order", "program": "dft", "known_error": "In our tests of HSE06 on 15 magnetic insulators, beside four in which it gave no value or didn't finish, the electronic permittivity was typically 6% from the measured one, and no crystal's mean error was much over 10%, except in two compounds of Eu, whose values were 20 and 51% too high, but no tested crystal had a moment on a 4d or 5d metal."}, "notes": ["The indices and the reflectance, at normal incidence, hold well below the gap and above the vibrations, and the polarisability is by Clausius and Mossotti's relation. A single permittivity is a mean over directions, and the single index and the reflectance follow from the mean electronic permittivity. The principal indices are listed lowest first, and the birefringence is their spread.", "Tensors have x along a and y in the plane of a and b, and a Born tensor is that of the atom at its site's listed position, with a row for each direction of the field. An element's sites are numbered in the structure's order.", "The values leave out spin–orbit coupling.", "The remaining notes are on the crystal's structure and ground state.", "The gap in r²SCAN+U may be too narrow, but a U on Mo or W can also open a gap in a crystal that is really a metal.", "The magnetic orders were compared without spin–orbit coupling, which is strong on W, and can change which is lowest.", "r²SCAN+U can choose the wrong magnetic order, or give one to a crystal that really has none."], "caution": "Some of these results are doubtful; see the notes after them.", "structure": {"cell": {"a": 8.628, "c": 21.889}, "sites": [["Mn", "3a", 0, 0, -0.0012], ["W", "3a", 0, 0, 0.2185], ["W", "3a", 0, 0, 0.5023], ["W", "3a", 0, 0, 0.7174], ["P", "9b", 0.0474, 0.385, 0.7758], ["P", "9b", 0.0548, 0.6731, 0.2778], ["O", "9b", -0.0277, 0.8114, 0.554], ["O", "9b", 0.0511, 0.2091, 0.7673], ["O", "9b", 0.0124, 0.8257, 0.2712], ["O", "9b", 0.0698, 0.227, 0.0568], ["O", "9b", 0.1488, 0.4684, 0.8361], ["O", "9b", 0.1426, 0.4898, 0.1223], ["O", "9b", 0.1754, 0.7401, 0.6127], ["O", "9b", 0.1787, 0.7218, 0.3344]], "relaxed_in": "r²SCAN+U (U = 1.7 eV on Mn and 3 eV on W)", "starting_structure": "a calculated one from the Materials Project"}, "values": {"electronic_permittivity": 3.63, "refractive_index": 1.9, "principal_refractive_indices": [1.899, 1.907, 1.907], "birefringence": 0.008, "reflectance_below_the_gap": 0.097, "electronic_polarisability_Å3_per_formula_unit": 52.4, "electronic_permittivity_tensor": [[3.64, 0, 0], [0, 3.64, 0], [0, 0, 3.61]], "born_charges_e": [{"site": "Mn", "mean": 2.75, "tensor": [[2.79, -0.27, 0], [0.27, 2.79, 0], [0, 0, 2.67]]}, {"site": "W1", "mean": 6.76, "tensor": [[7.1, -0.46, 0], [0.46, 7.1, 0], [0, 0, 6.08]]}, {"site": "W2", "mean": 8.07, "tensor": [[8.23, -0.29, 0], [0.29, 8.23, 0], [0, 0, 7.76]]}, {"site": "W3", "mean": 6.88, "tensor": [[6.75, -0.89, 0], [0.89, 6.75, 0], [0, 0, 7.14]]}, {"site": "P1", "mean": 4.83, "tensor": [[5.46, 0.36, 0.22], [-0.53, 4.97, 1.22], [-1.86, 1.17, 4.05]]}, {"site": "P2", "mean": 4.47, "tensor": [[5.21, -0.71, -0.34], [-0.92, 3.77, 0.09], [0.68, -0.96, 4.43]]}, {"site": "O1", "mean": -2.35, "tensor": [[-1.35, 0.7, -0.78], [0.94, -3.17, 2.04], [-0.78, 1.2, -2.54]]}, {"site": "O2", "mean": -2.71, "tensor": [[-1.95, 1.39, 0.57], [1.29, -4.25, -1.81], [1.04, -2.24, -1.92]]}, {"site": "O3", "mean": -2.37, "tensor": [[-2.69, 2.13, -1.23], [1.13, -2.72, 0.96], [-0.94, 1.35, -1.7]]}, {"site": "O4", "mean": -1.68, "tensor": [[-1.6, 0.15, 0.29], [0.24, -1.69, -0.36], [0.11, -0.54, -1.77]]}, {"site": "O5", "mean": -2.22, "tensor": [[-1.93, -1.23, -1.43], [-0.78, -2.34, -1.83], [-0.55, -1.34, -2.4]]}, {"site": "O6", "mean": -2.53, "tensor": [[-1.72, -1.47, -0.79], [-1.24, -3.93, -1.32], [-1.08, -1.99, -1.96]]}, {"site": "O7", "mean": -1.58, "tensor": [[-2.08, 0.07, -0.29], [0.17, -1.33, 0.1], [-0.51, -0.1, -1.33]]}, {"site": "O8", "mean": -2.0, "tensor": [[-2.18, 0.13, -1.25], [-0.05, -1.07, -0.06], [-1.6, 0.09, -2.75]]}]}, "ground_state": {"method": "r²SCAN+U", "program": "dft", "energy_above_hull_meV_per_atom": 16, "magnetic_order": "ferromagnetic", "kind_of_order_is_decided_in_this_method": false}, "notes_on_the_results": {"notes": ["Where the gap without exact exchange is narrow or closed, as it is here, HSE06's electronic permittivity can be far off.", "The structure's stability wasn't tested in HSE06. In r²SCAN+U a vibration at Γ is imaginary, at 475i cm⁻¹.", "The remaining notes are on the crystal's structure and ground state.", "The magnetic order is undecided, since the lowest states are too close to rank with confidence.", "The gap depends on the order: in r²SCAN+U and on the same k-points, another state, with opposed spins and no net moment, has a gap that is 0.12 eV wider."]}, "run_times": {"this_property": ["HSE06 single point (34 atoms, 16 k-points, spin-polarised): 4.7 min on 16 vCPUs (Intel Xeon).", "HSE06 DFPT permittivity and Born charges with their ground state (34 atoms, 16 k-points, further k-points of its own for the field's response, spin-polarised): 16 min on 32 vCPUs (Intel Xeon).", "Together these used 9.7 vCPU-hours."]}}